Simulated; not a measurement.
{"formula": "BaZnOTe", "space_group": "P3m1", "property": "effective masses", "method": {"name": "r²SCAN+rVV10 without spin–orbit coupling or phonons, as the bare bands' conductivity masses, averaged over each edge's carriers at 300 K", "program": "The DFT code and BoltzTraP2 26.3.1", "known_error": "In our tests against HSE06 with spin–orbit coupling, r²SCAN's mean masses were 8% off for the electrons of 12 semiconductors and 13% off for the holes of nine, which were mostly too light."}, "notes": ["A carrier's mass is the harmonic mean over directions.", "The distance to the next band is the least at one k-point, among the states within 0.1 eV of the edge.", "Spin–orbit coupling on its heavy atoms can change the masses markedly.", "The remaining notes are on the crystal's structure and ground state.", "The gap of an oxide of Zn, Cd, In or tetravalent Sn in r²SCAN+rVV10 is often half the real one.", "With spin–orbit coupling a gap in r²SCAN+rVV10 is usually too narrow, so it needn't be nearer the real one than the gap without."], "values": {"electron_mass_mₑ": 0.22, "electron_masses_by_direction_mₑ": {"in the ab plane": 0.16, "along c": 0.76}, "electron_density_of_states_mass_mₑ": 0.3, "effective_density_of_conduction_states_at_300_K_per_cm3": 4.1e+18, "conduction_bottom_at": "Γ", "distance_to_the_next_conduction_band_eV": 0.91, "hole_mass_mₑ": 0.58, "hole_masses_by_direction_mₑ": {"in the ab plane": 0.43, "along c": 2.1}, "hole_density_of_states_mass_mₑ": 1.2, "effective_density_of_valence_states_at_300_K_per_cm3": 3.3e+19, "valence_top_at": "Γ", "distance_to_the_next_valence_band_eV": 0.0}, "structure": {"cell": {"a": 4.319, "c": 6.237}, "sites": [["Ba", "1a", 0, 0, 0], ["Zn", "1b", "1/3", "2/3", 0.4026], ["O", "1b", "1/3", "2/3", 0.0997], ["Te", "1c", "2/3", "1/3", 0.5599]], "relaxed_in": "r²SCAN+rVV10", "starting_structure": "a calculated one from the Alexandria database"}, "ground_state": {"method": "r²SCAN+rVV10", "program": "dft", "energy_above_hull_meV_per_atom": 48, "magnetic_order": "none"}, "notes_on_the_results": {"notes": ["Two bands meet at the valence top, to within 5 meV.", "The remaining notes are on the crystal's structure and ground state.", "Another structure of this formula, one from Alexandria in space group P6_3mc, lies 14 meV per atom below the crystal."]}, "run_times": {"this_property": ["r²SCAN+rVV10 single point with band energies, 5 runs (4 atoms, 108 k-points): from 13 s (bands at 80 k-points) to 19 s (bands at 250 k-points) on 4 vCPUs (AMD EPYC), summing to 80 s.", "BoltzTraP2, band interpolation and Boltzmann transport (4 atoms, 3 bands, 495 irreducible k-points): 7 s on 4 vCPUs (Intel Xeon).", "Together these used 5.8 vCPU-minutes."]}}